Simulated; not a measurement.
{"formula": "HfCoRh4Zn2", "space_group": "P4/mmm", "property": "magnetic ground state among collinear orders", "method": {"name": "r²SCAN", "program": "dft", "known_error": "On metals of V to Ni other than oxides and halides in our tests, it told rightly whether a magnet has a net moment or is an antiferromagnet in 82 of 96, made strong magnets' net moments 14% too large on average, and gave moments to 13 of 22 that have no magnetic order. Its competing phases and elements may have used any of our builds. Put on one zero, their energies agreed within 0.13 meV per atom in nine of ten, but about one magnetic run in fifty ended in another state."}, "notes": ["The moments are spins alone, and a site's is that within a sphere whose radius is about 0.4 of its atom's shortest bond.", "The values with spin–orbit coupling rest on a further run, with no atom moved and the spins started along c. All the others leave it out.", "r²SCAN puts the magnetic metals Cr, Fe and Co too low in energy beside many of their compounds, so one that has been made can seem unstable, most of all where that element is among its competing phases.", "Plain r²SCAN's moments in the antiferromagnetic metals that we tested were about right where the measured ones are large, but 1 to 2 μB too high where those are about 2 μB or less. Plain r²SCAN also gives moments, small or large, to many metals that have no magnetic order."], "caution": "Some of these results are doubtful; see the notes after them.", "values": {"magnetic_order": "antiferromagnetic", "kind_of_order_is_decided_in_this_method": true, "net_moment_μB_per_formula_unit": 0.0, "site_moments_μB": {"Co": [2.43, -2.43], "Rh": [0.31, -0.31]}, "with_spin_orbit": {"sizes_of_spin_moments_μB": {"Co": 2.43, "Rh": 0.32}}, "without_it_on_the_same_k_points": {"sizes_of_spin_moments_μB": {"Co": 2.43, "Rh": 0.32}}, "list_of_orders": [{"order": "parallel spins with another filling of the orbitals", "energy_meV_per_magnetic_atom": -95}, {"order": "the ground state's order (spins opposed in none of the Co–Co pairs at 4.30 Å and 1/3 at 6.08 Å)", "energy_meV_per_magnetic_atom": -89}, {"order": "spins opposed in all of the Co–Co pairs at 4.30 Å and 1/3 at 6.08 Å", "energy_meV_per_magnetic_atom": -35}, {"order": "spins opposed in half of the Co–Co pairs at 4.30 Å and 2/3 at 6.08 Å", "energy_meV_per_magnetic_atom": -28}, {"order": "parallel spins", "energy_meV_per_magnetic_atom": 0}]}, "structure": {"cell": {"a": 4.298, "c": 6.118}, "sites": [["Hf", "1a", 0, 0, 0], ["Co", "1d", 0.5, 0.5, 0.5], ["Rh", "4i", 0, 0.5, 0.2632], ["Zn", "1b", 0, 0, 0.5], ["Zn", "1c", 0.5, 0.5, 0]], "relaxed_in": "r²SCAN", "starting_structure": "a calculated one from the Open Quantum Materials Database"}, "ground_state": {"method": "r²SCAN", "program": "dft", "energy_above_hull_meV_per_atom": 48}, "notes_on_the_results": {"notes": ["By their coarse meshes of k-points, the list's energies can be several meV off.", "Spins are parallel out to 6.08 Å, and opposed in all of the Co–Co pairs at 6.12 Å and in all at 7.48 Å. The spins form alternating (001) layers, 6.1 Å apart.", "This is the lowest state found from eight collinear starts. The list's distances and energies, per Co, are from rougher runs with fewer k-points, on the structure relaxed from parallel spins. With the two compared states relaxed and with the full k-points, this state lies 87 meV per Co below the state that is the list's zero. The list leaves out further states, from −7.3 up."]}}